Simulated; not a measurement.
{"material": "Nb₃Sb on AlN(0001)", "family": "contacts to nitride semiconductors", "design": {"semiconductor": "AlN", "face": "(0001)", "contact": "Nb3Sb"}, "name": "Nb₃Sb on AlN(0001)", "semiconductor": "AlN", "semiconductor_face": "(0001)", "contact": "Nb3Sb", "contact_structure": "relaxed from COD 1538942", "contact_space_group": "Pm-3n", "spin": "none, so any magnetic order is left out", "terminating_element": null, "segregated_element": null, "method": "Periodic cells of alternating semiconductor and contact, each with two interfaces and its own orientation of the contact, which takes the strain. The learned potential PET-MAD chose each cell's endings and arrangement. Our DFT code then relaxed all but the semiconductor's middle in r²SCAN (PAW, 480 eV). A barrier joins r²SCAN's Fermi level to the bulk's HSE06 band edges through the electrostatic potential in that middle, with spin–orbit coupling in the valence edge. It is the named face's, and the interface energy is the mean of that face's and the opposite one's. The interface energy is against the bulk semiconductor and the strained contact, whose strain energy is the learned potential's, at the chemical potentials given, which are in the middle of any range that is left free, and against the pure element for any added atoms. That with no reservoir has each cell at the potentials that favour it least, of those that the two crystals allow. A relaxation has settled once its forces are under 0.12 eV/Å and the next step promises under 0.03 eV, or once they are under 0.35 eV/Å and two steps have gained under 0.03 eV.", "check_against_measurements": {"summary": "This method failed its comparison with measurements on such contacts. Against published electron barriers of 13 contacts on GaN and AlN, it was 1.16 eV off (root mean square), though studies of n-type and p-type layers differ by more than that among themselves. Within one study, the difference between two contacts was 1.00 eV off, which is worse than the 0.42 eV of predicting none. AlGaN₂, BN, most compounds and interface energies are unchecked. That comparison came before the search was made to favour stoichiometric faces, and a rerun of most of its cases was still worse than predicting none. The calculated gaps of GaN and AlN are 3.15 and 5.61 eV, against a measured 3.43 (Liu et al., MRS Proceedings) and 6.02 (Physical Review B 82, 075208, 2010). So these values are this method's, and aren't known to be a real contact's.", "properties": {}}, "notes": ["with one cell, the barrier is that of the arrangement found, and another search could give a different one", "on this polar face the barrier is rough, as the potential's slope in the semiconductor's middle is followed in a straight line to the face", "every interface is clean and at 0 K; the search lets the outer 3 to 4 Å of each crystal mix, which for a reactive metal can take up most or all of the contact, as that may be only 11 Å thick", "the search is short and can miss the lowest arrangement, and the barriers have no image lowering or band bending", "the k-mesh is shifted to leave out the zone's centre, so states at a band's very edge aren't sampled; a negative barrier means that the Fermi level lies in the band, and its size is rough", "VASP supplied the band edges' small steps from the k-mesh to the true extrema, and the spin–orbit shift", "in choosing the cells, any more or less N than a stoichiometric face has was priced at whichever end of the semiconductor's range of chemical potentials favours it least", "the search could add or remove outer atoms, so the element that meets the contact needn't be the one that usually ends this face"], "electron_barrier_eV": 2.42, "hole_barrier_eV": 3.19, "hse06_band_gap_eV": 5.61, "interface_energy_J_per_m2": 2.4, "interface_energy_with_no_reservoir_J_per_m2": 2.41, "values_are": "means over the cells", "cells_without_a_result": 0, "barrier_standard_error_eV": 0.27, "barrier_standard_error_is": "from the 0.27 eV by which such a contact's cells usually scatter", "chemical_potentials_against_the_elements_eV": {"Al": -1.63, "N": -1.63, "Nb": -0.24, "Sb": -0.73}, "cells": [{"contact_face": "(210)", "contact_strains_percent": [5.2, 1.9], "area_angstrom2": 66.8, "formula": "Al72N72Nb36Sb12", "electron_barrier_eV": 2.42, "hole_barrier_eV": 3.19, "interface_energy_J_per_m2": 2.4, "rough_electron_barrier_at_the_opposite_face_eV": 2.26, "k_mesh": [6, 2, 1], "largest_force_eV_per_angstrom": 0.101, "relaxation_settled": true, "thickest_mixed_layer_angstrom": 0.0, "contact_atoms": 48, "contact_atoms_over_3.6_angstrom_from_the_semiconductors": 32, "structure_from_the_learned_potential": {"lattice_angstrom": [[0.0, 5.38, 0.0], [-12.424, 0.0, 0.0], [-5.18, -1.563, 36.691]], "species": ["Nb", "Nb", "Sb", "Nb", "Nb", "Nb", "Sb", "Sb", "Nb", "Nb", "Nb", "Nb", "Nb", "Nb", "N", "N", "N", "N", "N", "N", "N", "N", "Al", "Al", "Al", "Al", "Al", "Al", "Al", "Al", "N", "N", "N", "N", "N", "N", "N", "N", "Al", "Al", "Al", "Al", "Al", "Al", "Al", "Al", "N", "N", "N", "N", "N", "N", "N", "N", "Al", "Al", "Al", "Al", "Al", "Al", "Al", "Al", "N", "N", "N", "N", "N", "N", "N", "N", "Al", "Al", "Al", "Al", "Al", "Al", "Al", "Al", "N", "N", "N", "N", "N", "N", "N", "N", "Al", "Al", "Al", "Al", "Al", "Al", "Al", "Al", "N", "N", "N", "N", "N", "N", "N", "N", "Al", "Al", "Al", "Al", "Al", "Al", "Al", "Al", "N", "N", "N", "N", "N", "N", "N", "N", "Al", "Al", "Al", "Al", "Al", "Al", "Al", "Al", "N", "N", "N", "N", "N", "N", "N", "N", "Al", "Al", "Al", "Al", "Al", "Al", "Al", "Al", "N", "N", "N", "N", "N", "N", "N", "N", "Al", "Al", "Al", "Al", "Al", "Al", "Al", "Al", "Sb", "Nb", "Nb", "Nb", "Sb", "Nb", "Nb", "Nb", "Sb", "Nb", "Nb", "Nb", "Nb", "Sb", "Nb", "Nb", "Sb", "Nb", "Nb", "Nb", "Nb", "Sb", "Nb", "Nb", "Sb", "Nb", "Nb", "Nb", "Nb", "Sb", "Nb", "Nb", "Sb", "Nb"], "cartesian_positions_angstrom": [[-3.157, 2.556, -14.635], [-3.138, 5.181, -14.61], [-9.449, 1.194, -14.569], [-6.474, 1.213, -14.423], [-0.132, 1.184, -14.444], [-8.196, 3.869, -13.843], [-0.712, 3.847, -13.428], [-4.438, 1.194, -12.572], [-5.804, 4.013, -12.416], [-10.676, 2.596, -12.319], [-10.771, 0.005, -12.244], [-7.961, 1.127, -12.054], [-1.578, 0.941, -11.992], [-3.094, 3.693, -11.839], [-6.288, 5.335, -10.414], [-9.361, 0.033, -10.363], [-12.378, 0.05, -10.367], [-7.771, 2.576, -10.315], [-1.616, 2.636, -10.321], [-2.992, 5.326, -10.231], [-10.878, 2.739, -10.222], [-4.632, 2.789, -10.2], [-7.823, 4.4, -9.781], [-6.186, 1.788, -9.706], [-12.418, 1.818, -9.672], [-4.697, 4.556, -9.625], [-1.437, 4.437, -9.633], [-9.344, 1.792, -9.627], [-10.869, 4.506, -9.614], [-3.133, 1.765, -9.601], [-7.779, 4.47, -7.858], [-6.205, 1.782, -7.819], [-0.006, 1.795, -7.792], [-4.666, 4.514, -7.767], [-1.519, 4.466, -7.77], [-10.871, 4.494, -7.764], [-9.327, 1.789, -7.766], [-3.107, 1.785, -7.75], [-7.76, 2.689, -7.193], [-6.237, -0.0, -7.181], [-4.669, 2.695, -7.176], [-9.304, 5.373, -7.166], [-10.876, 2.69, -7.157], [-3.095, 5.37, -7.155], [-1.549, 2.681, -7.146], [-12.416, 0.01, -7.142], [-9.312, -0.004, -5.284], [-10.873, 2.69, -5.279], [-6.223, 5.379, -5.294], [-7.762, 2.692, -5.3], [-3.102, 5.374, -5.277], [-4.664, 2.69, -5.289], [0.002, 0.003, -5.27], [-1.552, 2.688, -5.271], [-10.867, 4.483, -4.668], [0.001, 1.795, -4.661], [-7.765, 4.479, -4.669], [-9.314, 1.793, -4.676], [-4.664, 4.483, -4.676], [-6.215, 1.792, -4.675], [-1.552, 4.482, -4.663], [-3.11, 1.792, -4.671], [-10.871, 4.483, -2.781], [0.0, 1.793, -2.781], [-7.765, 4.483, -2.781], [-9.318, 1.793, -2.781], [-4.659, 4.483, -2.781], [-6.212, 1.793, -2.781], [-1.553, 4.483, -2.781], [-3.106, 1.793, -2.781], [-9.318, 0.0, -2.193], [-10.871, 2.69, -2.193], [-6.212, 5.38, -2.193], [-7.765, 2.69, -2.193], [-3.106, 5.38, -2.193], [-4.659, 2.69, -2.193], [0.0, 0.0, -2.193], [-1.553, 2.69, -2.193], [-9.318, 0.0, -0.294], [-10.871, 2.69, -0.294], [-6.212, 5.38, -0.294], [-7.765, 2.69, -0.294], [-3.106, 5.38, -0.294], [-4.659, 2.69, -0.294], [0.0, 0.0, -0.294], [-1.553, 2.69, -0.294], [-10.871, 4.483, 0.294], [0.0, 1.793, 0.294], [-7.765, 4.483, 0.294], [-9.318, 1.793, 0.294], [-4.659, 4.483, 0.294], [-6.212, 1.793, 0.294], [-1.553, 4.483, 0.294], [-3.106, 1.793, 0.294], [-10.871, 4.483, 2.193], [0.0, 1.793, 2.193], [-7.765, 4.483, 2.193], [-9.318, 1.793, 2.193], [-4.659, 4.483, 2.193], [-6.212, 1.793, 2.193], [-1.553, 4.483, 2.193], [-3.106, 1.793, 2.193], [-9.318, 0.0, 2.781], [-10.871, 2.69, 2.781], [-6.212, 5.38, 2.781], [-7.765, 2.69, 2.781], [-3.106, 5.38, 2.781], [-4.659, 2.69, 2.781], [0.0, 0.0, 2.781], [-1.553, 2.69, 2.781], [-9.336, -0.004, 4.69], [-10.879, 2.694, 4.697], [-6.217, 5.386, 4.689], [-7.77, 2.681, 4.706], [-3.09, 5.38, 4.669], [-4.658, 2.685, 4.696], [0.005, 0.004, 4.704], [-1.536, 2.694, 4.688], [-10.883, 4.477, 5.294], [0.003, 1.791, 5.294], [-7.781, 4.49, 5.234], [-9.344, 1.786, 5.261], [-4.642, 4.497, 5.219], [-6.211, 1.794, 5.265], [-1.546, 4.484, 5.273], [-3.08, 1.79, 5.24], [-4.63, 4.515, 7.103], [-3.062, 1.799, 7.13], [-7.788, 4.494, 7.134], [-1.554, 4.488, 7.186], [-9.357, 1.782, 7.178], [-6.207, 1.793, 7.239], [-12.416, 1.782, 7.236], [-10.885, 4.464, 7.242], [-4.58, 2.736, 7.634], [-7.822, 2.71, 7.66], [-6.201, 5.316, 7.664], [-3.096, 0.031, 7.75], [-1.547, 2.706, 7.778], [-9.328, 5.379, 7.765], [-0.025, 5.364, 7.804], [-10.88, 2.674, 7.822], [-4.597, 2.768, 9.508], [-7.788, 2.704, 9.561], [-6.199, 5.328, 9.595], [-3.128, 0.076, 9.66], [-1.54, 2.725, 9.689], [-9.299, 5.37, 9.693], [-0.047, 5.345, 9.762], [-10.854, 2.662, 9.832], [-6.175, 1.803, 9.699], [-7.74, 4.454, 10.248], [-3.114, 1.89, 10.294], [-0.062, 1.761, 10.319], [-10.879, 4.507, 10.316], [-4.626, 4.502, 10.306], [-9.218, 1.777, 10.328], [-1.666, 4.495, 10.41], [-5.744, 2.235, 12.253], [-10.881, 2.528, 12.426], [-0.014, 5.194, 12.722], [-6.374, 4.928, 12.94], [-9.451, 5.104, 12.931], [-3.274, 0.842, 13.005], [-3.313, 3.567, 13.042], [-8.416, 2.382, 13.49], [-0.847, 2.367, 14.031], [-5.884, 2.317, 14.929], [-1.447, 5.038, 15.136], [-10.848, 1.021, 15.194], [-10.806, 3.712, 15.197], [-4.578, 4.995, 15.305], [-7.653, 5.008, 15.23], [-3.309, 2.306, 15.782], [-8.402, 2.326, 16.426], [-0.87, 2.335, 16.988], [-9.027, 5.016, 17.553], [-5.857, 0.982, 17.576], [-5.859, 3.647, 17.574], [-12.067, 5.028, 17.547], [-2.672, 5.013, 17.566], [-10.844, 2.334, 18.145], [-3.353, 2.322, 18.71], [-8.404, 2.315, 19.335], [-4.068, 5.013, 19.864], [-0.882, 1.0, 19.89], [-0.88, 3.667, 19.897], [-7.12, 4.997, 19.829], [-10.248, 5.019, 19.914], [-5.87, 2.314, 20.396], [-10.898, 2.333, 21.139], [-3.416, 2.352, 21.633]]}, "structure_relaxed_in_r2scan": {"lattice_angstrom": [[0.0, 5.38, 0.0], [-12.424, 0.0, 0.0], [-5.165, -1.674, 36.75]], "species": ["Nb", "Nb", "Sb", "Nb", "Nb", "Nb", "Sb", "Sb", "Nb", "Nb", "Nb", "Nb", "Nb", "Nb", "N", "N", "N", "N", "N", "N", "N", "N", "Al", "Al", "Al", "Al", "Al", "Al", "Al", "Al", "N", "N", "N", "N", "N", "N", "N", "N", "Al", "Al", "Al", "Al", "Al", "Al", "Al", "Al", "N", "N", "N", "N", "N", "N", "N", "N", "Al", "Al", "Al", "Al", "Al", "Al", "Al", "Al", "N", "N", "N", "N", "N", "N", "N", "N", "Al", "Al", "Al", "Al", "Al", "Al", "Al", "Al", "N", "N", "N", "N", "N", "N", "N", "N", "Al", "Al", "Al", "Al", "Al", "Al", "Al", "Al", "N", "N", "N", "N", "N", "N", "N", "N", "Al", "Al", "Al", "Al", "Al", "Al", "Al", "Al", "N", "N", "N", "N", "N", "N", "N", "N", "Al", "Al", "Al", "Al", "Al", "Al", "Al", "Al", "N", "N", "N", "N", "N", "N", "N", "N", "Al", "Al", "Al", "Al", "Al", "Al", "Al", "Al", "N", "N", "N", "N", "N", "N", "N", "N", "Al", "Al", "Al", "Al", "Al", "Al", "Al", "Al", "Sb", "Nb", "Nb", "Nb", "Sb", "Nb", "Nb", "Nb", "Sb", "Nb", "Nb", "Nb", "Nb", "Sb", "Nb", "Nb", "Sb", "Nb", "Nb", "Nb", "Nb", "Sb", "Nb", "Nb", "Sb", "Nb", "Nb", "Nb", "Nb", "Sb", "Nb", "Nb", "Sb", "Nb"], "cartesian_positions_angstrom": [[-3.204, 2.641, -14.653], [-3.186, 5.275, -14.63], [-9.515, 1.294, -14.631], [-6.54, 1.293, -14.434], [-0.129, 1.297, -14.472], [-8.195, 3.978, -13.904], [-0.744, 3.98, -13.48], [-4.47, 1.296, -12.603], [-5.807, 4.132, -12.537], [-10.704, 2.653, -12.302], [-10.793, 0.094, -12.248], [-8.111, 1.516, -12.142], [-1.623, 0.97, -11.964], [-3.12, 3.704, -11.829], [-6.239, 5.325, -10.35], [-9.378, 0.052, -10.332], [-12.396, 0.057, -10.342], [-7.776, 2.601, -10.24], [-1.618, 2.641, -10.279], [-2.99, 5.333, -10.22], [-10.903, 2.748, -10.192], [-4.612, 2.761, -10.133], [-7.809, 4.445, -9.813], [-6.185, 1.773, -9.715], [-12.427, 1.821, -9.663], [-4.693, 4.531, -9.623], [-1.445, 4.438, -9.638], [-9.357, 1.802, -9.623], [-10.872, 4.52, -9.624], [-3.13, 1.76, -9.588], [-7.782, 4.482, -7.833], [-6.207, 1.783, -7.79], [-0.007, 1.792, -7.761], [-4.658, 4.511, -7.737], [-1.521, 4.464, -7.749], [-10.876, 4.496, -7.745], [-9.334, 1.794, -7.74], [-3.098, 1.775, -7.716], [-7.761, 2.697, -7.214], [-6.238, 0.001, -7.19], [-4.669, 2.692, -7.19], [-9.305, 5.377, -7.176], [-10.877, 2.694, -7.163], [-3.093, 5.364, -7.151], [-1.548, 2.678, -7.146], [-12.416, 0.008, -7.145], [-9.314, -0.003, -5.274], [-10.874, 2.692, -5.267], [-6.221, 5.378, -5.281], [-7.762, 2.693, -5.293], [-3.099, 5.371, -5.259], [-4.662, 2.688, -5.279], [0.001, 0.003, -5.257], [-1.551, 2.687, -5.257], [-10.866, 4.485, -4.677], [0.002, 1.795, -4.67], [-7.764, 4.479, -4.682], [-9.312, 1.794, -4.69], [-4.665, 4.481, -4.687], [-6.216, 1.793, -4.69], [-1.55, 4.48, -4.67], [-3.112, 1.791, -4.681], [-10.871, 4.483, -2.781], [0.0, 1.793, -2.781], [-7.765, 4.483, -2.781], [-9.318, 1.793, -2.781], [-4.659, 4.483, -2.781], [-6.212, 1.793, -2.781], [-1.553, 4.483, -2.781], [-3.106, 1.793, -2.781], [-9.318, 0.0, -2.193], [-10.871, 2.69, -2.193], [-6.212, 5.38, -2.193], [-7.765, 2.69, -2.193], [-3.106, 5.38, -2.193], [-4.659, 2.69, -2.193], [0.0, 0.0, -2.193], [-1.553, 2.69, -2.193], [-9.318, 0.0, -0.294], [-10.871, 2.69, -0.294], [-6.212, 5.38, -0.294], [-7.765, 2.69, -0.294], [-3.106, 5.38, -0.294], [-4.659, 2.69, -0.294], [0.0, 0.0, -0.294], [-1.553, 2.69, -0.294], [-10.871, 4.483, 0.294], [0.0, 1.793, 0.294], [-7.765, 4.483, 0.294], [-9.318, 1.793, 0.294], [-4.659, 4.483, 0.294], [-6.212, 1.793, 0.294], [-1.553, 4.483, 0.294], [-3.106, 1.793, 0.294], [-10.871, 4.483, 2.193], [0.0, 1.793, 2.193], [-7.765, 4.483, 2.193], [-9.318, 1.793, 2.193], [-4.659, 4.483, 2.193], [-6.212, 1.793, 2.193], [-1.553, 4.483, 2.193], [-3.106, 1.793, 2.193], [-9.318, 0.0, 2.781], [-10.871, 2.69, 2.781], [-6.212, 5.38, 2.781], [-7.765, 2.69, 2.781], [-3.106, 5.38, 2.781], [-4.659, 2.69, 2.781], [0.0, 0.0, 2.781], [-1.553, 2.69, 2.781], [-9.334, 0.0, 4.684], [-10.876, 2.695, 4.689], [-6.217, 5.384, 4.675], [-7.774, 2.686, 4.689], [-3.092, 5.382, 4.662], [-4.657, 2.688, 4.678], [0.005, 0.005, 4.695], [-1.537, 2.694, 4.678], [-10.88, 4.477, 5.307], [0.005, 1.795, 5.303], [-7.779, 4.49, 5.25], [-9.339, 1.79, 5.281], [-4.645, 4.495, 5.232], [-6.213, 1.796, 5.266], [-1.547, 4.484, 5.281], [-3.084, 1.793, 5.252], [-4.637, 4.51, 7.104], [-3.071, 1.8, 7.13], [-7.784, 4.494, 7.138], [-1.556, 4.488, 7.178], [-9.35, 1.786, 7.188], [-6.211, 1.801, 7.189], [-12.414, 1.791, 7.224], [-10.882, 4.465, 7.236], [-4.599, 2.728, 7.669], [-7.804, 2.709, 7.705], [-6.201, 5.339, 7.691], [-3.101, 0.027, 7.77], [-1.55, 2.705, 7.8], [-9.323, 5.376, 7.8], [-0.025, 5.372, 7.816], [-10.878, 2.676, 7.86], [-4.602, 2.751, 9.524], [-7.774, 2.707, 9.587], [-6.191, 5.35, 9.584], [-3.119, 0.063, 9.66], [-1.547, 2.719, 9.691], [-9.303, 5.365, 9.706], [-0.052, 5.366, 9.729], [-10.854, 2.665, 9.846], [-6.168, 1.804, 9.83], [-7.716, 4.47, 10.303], [-3.112, 1.874, 10.337], [-0.081, 1.764, 10.369], [-10.903, 4.521, 10.335], [-4.624, 4.498, 10.307], [-9.216, 1.775, 10.343], [-1.645, 4.491, 10.415], [-5.832, 2.265, 12.319], [-10.9, 2.513, 12.442], [0.027, 5.16, 12.831], [-6.364, 4.942, 12.971], [-9.384, 5.011, 12.996], [-3.326, 0.884, 13.109], [-3.34, 3.564, 13.081], [-8.456, 2.292, 13.588], [-0.835, 2.334, 14.099], [-5.886, 2.277, 14.976], [-1.488, 5.001, 15.161], [-10.801, 0.979, 15.244], [-10.773, 3.674, 15.254], [-4.593, 4.951, 15.366], [-7.661, 4.959, 15.295], [-3.318, 2.263, 15.822], [-8.385, 2.276, 16.497], [-0.888, 2.308, 17.049], [-9.034, 4.966, 17.603], [-5.874, 0.948, 17.622], [-5.873, 3.618, 17.633], [-12.07, 5.0, 17.566], [-2.656, 4.994, 17.597], [-10.846, 2.304, 18.146], [-3.374, 2.296, 18.744], [-8.4, 2.288, 19.396], [-4.1, 4.985, 19.896], [-0.899, 0.985, 19.9], [-0.911, 3.661, 19.901], [-7.135, 4.977, 19.876], [-10.243, 5.0, 19.935], [-5.879, 2.288, 20.429], [-10.909, 2.31, 21.139], [-3.45, 2.344, 21.652]]}}], "run_times": ["structure search with the learned potential PET-MAD (192 atoms): 985 s on 16 vCPUs (AMD EPYC).", "r²SCAN relaxation in our DFT code (192 atoms): 566 s on 16 vCPUs (AMD EPYC).", "r²SCAN single point in our DFT code (192 atoms): 679 s on 16 vCPUs (AMD EPYC)."]}